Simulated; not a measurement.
{"film": "amorphous In–Ga–Zn oxide (In:Ga:Zn = 4:1:1)", "defect": "one added H", "method": "Plane-wave PAW DFT in VASP 6.6.1, with the potentials In_d, Ga_d_GW, Zn, O and H, at 450 eV, in a periodic amorphous cell of about 72 metal atoms, made self-consistent at the one k-point (¼, ¼, ¼). Each run begins with a rough one in PBEsol, which in a charged cell gives a BRMIX warning, as it starts from neutral atoms. Every run is a single point at a structure that r²SCAN relaxed in our DFT code, in a cell that a learned potential had quenched. A defect's structure is a minimum from a search about one site. It needn't be the lowest there, nor its charge the stable one. The cell has one defect for about 100 O, and a uniform background cancels any charge. Its O are matched to the perfect film's by the least movement, which also names any vacant site, and a distance from the defect is from the nearest of that site and its H. The O K edge is the absorption of X-rays by one O's 1s electron, in the dipole approximation, as the mean of three polarisations. The cell is made self-consistent, without spin, with a whole 1s electron or half of one taken from that O and from the cell, in the meta-GGA r²SCAN or LAK. With that density held, the empty levels are found at four special k-points. A line's energy is its level, plus the cost in total energy of the whole hole in the same functional, plus one constant for each method, which puts crystalline ZnO's highest peak at 537.6 eV, the median of seven published spectra, which span 1.1 eV. Lines are Gaussians, 1 eV wide at half height, and there are no vibrations or excitations of a second electron. Everything is for 528 to 548 eV. The edge is where the cross-section first reaches 0.25 Mb, the mean energy is weighted by it, and a peak is a maximum that stands out by 3% of the highest. An initial-state shift is the depth of r²SCAN's 1s level with no hole, less the mean in the perfect cell. For that, the levels of the half of the atoms that lie furthest from the defect are aligned with the perfect cell's. The O is the hydroxyl's, or at a vacancy the one within 4 Å whose level the vacancy changes most, up or down. It's compared with the O at the same site of the perfect film. A film's spectrum would be the mean over all its O. The initial-state shifts aren't corrected for the charged defect's periodic images or background. In, Ga and Zn count as bonded to O within 2.65, 2.35 and 2.5 Å, and to H within 2.45, 2.2 and 2.25, and H to O within 1.3.", "film's_making": "The film is modelled by 7 cubic, periodic and stoichiometric cells of 174 atoms, with no surface and no hydrogen of their own. A learned potential cooled each from a melt, at 10 K/ps from 1,900 to 700 K, at no pressure. 1 more of this film's cells was dropped for beginning to crystallise. r²SCAN relaxed the cells to zero pressure, though a cube keeps a shear stress of about 1 GPa, and aged them: it put a vacancy (neutral, and +2) or a proton at each O, or a hydride beside each metal atom, relaxed, undid that and relaxed again, and kept any form that was over 0.04 eV lower with no O–O or metal–metal bond. A wider search can still find lower ones. A sputtered or ALD film isn't made so, and its structure may differ.", "known_errors": "At three sites in r²SCAN with a whole hole, a 3×3×3 mesh in place of the four k-points changed the cross-section by 1% on average, and moved the edge and peaks by at most 0.1 eV, though a faint peak can come or go. No larger cell was tried, and no second code has repeated a spectrum.", "lab_check": "Six measured peaks of crystalline β-Ga₂O₃, In₂O₃ and Mg(OH)₂ were compared with our nearest ones. On the scale that we had fixed beforehand, from the highest peaks of ZnO and MgO, r²SCAN's with a whole hole were 1.0 eV off on average, or 30% of the peaks' spacing, which misses our bar of 15%. That matched different peaks of MgO, so after seeing the spectra we set the scale here on ZnO alone. On it the miss is 0.5 eV (15%) with a whole hole in either functional, which is no fresh test. Half a hole does as well on the oxides, but gives no separate first peak in the hydroxide. The heights weren't checked, and we found no measured spectrum of a film like these or of a defect.", "series": "O K edges: added H atoms in amorphous In–Ga–Zn oxide (In:Ga:Zn = 4:1:1)", "cell": {"name": "cell 6, site 170", "atoms_with_no_defect": "In48 Ga12 Zn12 O102", "side_Å": 13.17, "film's_density_g/cm³": 6.37}, "charge": "+1", "hydrogen_is": "a hydroxyl", "atoms_within_4_Å_of_the_defect_or_described_below,_by_their_numbers_in_this_cell,_xyz_in_Å": "H 174: 0.00 0.00 0.00; O 127: -0.49 0.74 -0.40; O 158: 0.85 -1.38 -1.24; In 28: 1.02 2.16 -0.71; In 35: -0.92 -0.80 -2.20; O 170: 0.28 1.29 2.28; In 45: -1.58 1.89 1.24; O 155: 2.48 -0.75 1.23; In 20: 1.55 -2.51 0.39; O 104: -2.68 -1.03 -1.14; O 164: 0.36 -2.38 2.10; In 2: 1.34 -0.36 2.97; In 12: 2.79 -0.75 -1.88; O 111: -0.38 3.53 0.29; O 146: 2.43 1.30 -2.26; O 122: 2.78 2.28 0.30; O 89: -2.71 0.61 2.54; O 130: -1.50 0.82 -3.37; O 152: -3.13 2.18 -0.13; Zn 70: -3.79 0.55 -0.90", "O": "atom 127", "is": "a hydroxyl's O", "neighbours_(and_how_many_O_each_metal_has)": "In at 2.09 Å (5 O), In at 2.28 Å (6 O), In at 2.41 Å (6 O); H at 0.972 Å", "from_the_defect_Å": 0.97, "in_the_perfect_film": "In at 2.00 Å (5 O), In at 2.12 Å (5 O), In at 2.15 Å (6 O)", "moved_from_there_Å": 0.12, "initial-state_shift_in_r²SCAN_eV": 0.97, "of_which_the_change_from_the_perfect_film_eV": 1.78, "absorption_in_the_perfect_film": {"cross-section_in_Mb_at_every_0.5_eV_from_528_eV": {"r²SCAN, whole hole": "0.00 0.00 0.00 0.02 0.05 0.13 0.28 0.45 0.66 0.78 0.78 0.73 0.61 0.53 0.55 0.61 0.61 0.56 0.56 0.66 0.83 0.86 0.74 0.60 0.53 0.46 0.40 0.36 0.37 0.33 0.30 0.34 0.37 0.40 0.45 0.50 0.50 0.46 0.39 0.38 0.38", "r²SCAN, half a hole": "0.00 0.00 0.01 0.03 0.07 0.15 0.26 0.44 0.65 0.81 0.91 0.84 0.71 0.65 0.65 0.68 0.64 0.58 0.60 0.77 0.98 1.02 0.91 0.80 0.74 0.63 0.53 0.49 0.41 0.35 0.36 0.39 0.42 0.46 0.53 0.58 0.56 0.48 0.45 0.45 0.44", "LAK, whole hole": "0.00 0.00 0.00 0.02 0.06 0.15 0.29 0.46 0.65 0.74 0.75 0.73 0.64 0.56 0.55 0.60 0.59 0.53 0.53 0.63 0.79 0.80 0.68 0.56 0.51 0.46 0.40 0.37 0.37 0.33 0.31 0.34 0.38 0.41 0.46 0.49 0.48 0.43 0.38 0.37 0.37"}, "peaks_in_eV_(and_Mb)": {"r²SCAN, whole hole": "532.7 (0.79), 535.7 (0.63), 538.3 (0.87), 545.7 (0.51)", "r²SCAN, half a hole": "533.0 (0.91), 535.5 (0.68), 538.3 (1.03), 545.7 (0.59)", "LAK, whole hole": "533.1 (0.75), 535.7 (0.61), 538.2 (0.82), 545.6 (0.49)"}, "edge_eV": {"r²SCAN, whole hole": 530.92, "r²SCAN, half a hole": 530.95, "LAK, whole hole": 530.87}, "mean_energy_eV": {"r²SCAN, whole hole": 538.53, "r²SCAN, half a hole": 538.64, "LAK, whole hole": 538.49}}, "absorption_with_the_defect": {"cross-section_in_Mb_at_every_0.5_eV_from_528_eV": {"r²SCAN, whole hole": "0.00 0.00 0.00 0.00 0.00 0.00 0.00 0.01 0.03 0.10 0.21 0.36 0.56 0.86 1.16 1.43 1.39 1.09 0.79 0.69 0.74 0.66 0.57 0.52 0.58 0.71 0.69 0.58 0.51 0.48 0.46 0.45 0.45 0.42 0.36 0.35 0.39 0.42 0.47 0.52 0.52", "r²SCAN, half a hole": "0.00 0.00 0.00 0.00 0.00 0.00 0.00 0.01 0.04 0.08 0.18 0.31 0.50 0.67 0.80 0.93 1.07 1.14 1.05 0.97 0.92 0.82 0.72 0.71 0.83 0.89 0.80 0.71 0.66 0.62 0.60 0.58 0.56 0.45 0.41 0.46 0.48 0.50 0.56 0.61 0.60", "LAK, whole hole": "0.00 0.00 0.00 0.00 0.00 0.00 0.00 0.00 0.03 0.10 0.21 0.35 0.56 0.92 1.26 1.44 1.33 1.05 0.77 0.66 0.68 0.63 0.53 0.49 0.53 0.67 0.69 0.58 0.50 0.47 0.45 0.45 0.45 0.43 0.38 0.35 0.38 0.41 0.45 0.49 0.51"}, "peaks_in_eV_(and_Mb)": {"r²SCAN, whole hole": "535.7 (1.46), 538.0 (0.74), 540.7 (0.72)", "r²SCAN, half a hole": "536.4 (1.14), 540.4 (0.89)", "LAK, whole hole": "535.6 (1.45), 540.8 (0.70)"}, "edge_eV": {"r²SCAN, whole hole": 533.14, "r²SCAN, half a hole": 533.3, "LAK, whole hole": 533.15}, "mean_energy_eV": {"r²SCAN, whole hole": 539.33, "r²SCAN, half a hole": 539.9, "LAK, whole hole": 539.29}}, "change_from_the_perfect_film_eV": {"edge": {"r²SCAN, whole hole": 2.22, "r²SCAN, half a hole": 2.35, "LAK, whole hole": 2.29}, "mean energy": {"r²SCAN, whole hole": 0.81, "r²SCAN, half a hole": 1.26, "LAK, whole hole": 0.8}}, "run_times": ["r²SCAN ground state, with core levels and field gradients, in VASP, 2 runs (174 to 175 atoms): 714 to 996 s each on 16 vCPUs (AMD EPYC, Intel Xeon).", "r²SCAN single point with a core hole, and its absorption at that density, in VASP, 2 runs (174 to 175 atoms): 2,340 to 2,939 s each on 16 vCPUs (Intel Xeon).", "r²SCAN single point with half a core hole, and its absorption at that density, in VASP, 2 runs (174 to 175 atoms): 1,995 to 2,433 s each on 16 vCPUs (AMD EPYC, Intel Xeon).", "LAK single point with a core hole, and its absorption at that density, in VASP, 2 runs (174 to 175 atoms): 2,502 to 2,625 s each on 16 vCPUs (AMD EPYC).", "LAK ground state, with core levels and field gradients, in VASP, 2 runs (174 to 175 atoms): 721 to 1,106 s each on 16 vCPUs (AMD EPYC, Intel Xeon)."]}